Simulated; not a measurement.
{"property": "hyperfine couplings of a paramagnetic defect, as ESR and ENDOR would see them", "host": "orthorhombic Si₂N₂O", "formula": "Si2N2O", "defect": "B on a site of Si", "symbol": "B_Si", "charge": 0, "spin_S": "1/2", "method": "Every coupling is calculated by DFT, and not measured, in the plane-wave PAW program VASP 6.6.1 (a patched build), with the tensors as in Szász, Hornos, Marsman and Gali (Phys. Rev. B 88, 075202). Each is under its method's name: the screened hybrid HSE06; DD-PBE0, an unscreened hybrid with a share of 1/ε∞ = 0.311 of exact exchange (with ε∞ from r²SCAN in our DFT code); the meta-GGA r²SCAN; or the GGA PBEsol. With less exact exchange a trapped carrier tends to spread further. The cell has 160 sites, on r²SCAN's lattice from our DFT code, with the Γ point alone, a cutoff of 400 eV and the PAW files B, N, O and Si_GW. The starting structure and the spin came from an earlier search over sites, shapes and spins, in r²SCAN and HSE06 in our DFT code. HSE06 relaxed it at that spin, aiming at forces under 0.05 eV/Å. Each method was then made self-consistent at that one structure and spin, from HSE06's orbitals. The contact term includes VASP's perturbative term for the core's polarisation at B, N and O, which VASP finds with a GGA's potential in every method. It leaves out the frozen core's polarisation at Si. The calculation is scalar-relativistic, with no spin–orbit coupling, and so has no g shift and no orbital term. It has no vibrations either. Nuclear spins, moments and abundances are from EasySpin's table, after Stone (IAEA INDC(NDS)-0658 and 0650).", "lab_check": "For nuclei other than transition-metal guests' own, the method passed its check against 73 measured couplings of 45 centres: HSE06's median error in a coupling's size was 7%, with 65 within 30%. DD-PBE0's was 7%, r²SCAN's 10% and PBEsol's 19%. HSE06's median error in 16 measured quadrupole couplings' sizes was 8%, and 58 of 71 centres had the point group of their source's model. Signs weren't checked, and many of the measured values were read from abstracts or from others' tables. Another 8 measured centres have no finished calculation.", "known_error": "In tests in HSE06 on a few centres, the largest coupling of the atom with the most spin changed by up to 7% in a cell twice as large (5 centres, in SiC, AlN, Si₃N₄ and HfO₂), by up to 3% with a higher cutoff and finer grids (9 centres), and by under 1% when relaxed further (10). In the first two of those tests, weaker couplings changed by up to 11% and 6%. All of those were at the Γ point. For five more centres in smaller cells of InGaZnO₄, In₂O₃ and ZnO, three of them at a mean-value point, the higher cutoff and finer grids changed none by over 4%. In narrower gaps the spin reaches further, and the errors are larger: for Se⁺ in Si, in PBEsol, 512 sites on a mesh changed the nearest Si's coupling by about 20%, and a weaker one by over a factor of two. Each PAW file was tested on a few small radicals or free ions, against all-electron X2C in PySCF in the same functional, with the coupling's operator by our own code. Each isotope below has VASP's error in a for the worst test with s-like spin, and for the worst with pure p or d spin, whose a comes from polarisation alone, where there was such a test. Those errors are percentages of the all-electron HSE06 value, and a positive one lies on the side away from zero. With p or d spin, much of r²SCAN's and PBEsol's difference from HSE06 in a is this error in the core's treatment, so b and the atoms' spins compare the functionals more fairly. The field gradients weren't tested in that way. Quadrupole couplings of B, Zn, Ga, Ge and In may be somewhat off. Searching 61 defects again, with three times the random moves, found a lower state at 7 of their 183 stable charges (4%).", "definitions": "Couplings are for H = S·A·I, with the state's whole spin S, and include the sign of the isotope's magnetic moment. The isotropic part a is the contact term. The axial part b is half of the dipolar principal value of largest size, so an axial tensor has a + 2b along its axis and a − b across it. At g = 2, 28.0 MHz splits a line by 1 mT. Vzz is the electric field gradient's principal value of largest size, and η is |Vxx − Vyy|/|Vzz|. In the methods other than HSE06, b and Vzz are from the principal values whose axes lie nearest to HSE06's. An atom's spin is the net spin, in electrons, of all the space that is nearer to it than to any other atom, so a vacancy's is shared among its neighbours. The parts by angular momentum are those within its PAW sphere, which misses much of a diffuse orbital and can take in some of a neighbour's. Places are in Å from the defect's middle. They and the axes are in the Cartesian frame of the primitive cell below. A small v is a vacancy.", "structure_in_HSE06": {"in_words": "One B lies on a 4-fold site of Si, with 1 O at 1.45 Å and 3 N at 1.56 to 1.70 Å.", "atoms_as_element_x_y_z_spin": ["B 0.00 0.00 0.00 -0.01", "O -1.38 -0.35 0.26 0.04", "N 0.39 0.05 -1.51 0.02", "N 0.43 1.30 0.75 0.05", "N 0.83 -1.28 0.76 0.80"]}, "spin_on_all_atoms_by_element": {"HSE06": {"B": -0.01, "N": 0.93, "O": 0.09, "Si": 0.0}, "DD-PBE0": {"B": -0.01, "N": 0.94, "O": 0.07, "Si": 0.0}, "r²SCAN": {"B": -0.02, "N": 0.91, "O": 0.11, "Si": 0.0}, "PBEsol": {"B": -0.01, "N": 0.86, "O": 0.14, "Si": 0.01}}, "isotopes": {"¹¹B": {"I": "3/2", "γ/2π_MHz/T": 13.663, "Q_barn": 0.04059, "natural_abundance_percent": 80.1, "tests_on_radicals": {"with s-like spin": {"all_electron_a_in_HSE06_MHz": 375, "VASP's_error_percent": {"HSE06": 1, "r²SCAN": 2, "PBEsol": 4}}, "with pure p spin": {"all_electron_a_in_HSE06_MHz": -22.0, "VASP's_error_percent": {"HSE06": 99, "r²SCAN": -81, "PBEsol": 5}}, "VASP's_error_in_b_in_HSE06_percent": 2}}, "¹⁴N": {"I": "1", "γ/2π_MHz/T": 3.078, "Q_barn": 0.02044, "natural_abundance_percent": 99.632, "tests_on_radicals": {"with s-like spin": {"all_electron_a_in_HSE06_MHz": 127, "VASP's_error_percent": {"HSE06": 2, "r²SCAN": 13, "PBEsol": 5}}, "with pure p spin": {"all_electron_a_in_HSE06_MHz": 26.2, "VASP's_error_percent": {"HSE06": 6, "r²SCAN": 67, "PBEsol": 22}}, "VASP's_error_in_b_in_HSE06_percent": 3}}, "¹⁷O": {"I": "5/2", "γ/2π_MHz/T": -5.774, "Q_barn": -0.0256, "natural_abundance_percent": 0.038, "tests_on_radicals": {"with s-like spin": {"all_electron_a_in_HSE06_MHz": -275, "VASP's_error_percent": {"HSE06": 3, "r²SCAN": 15, "PBEsol": 6}}, "with pure p spin": {"all_electron_a_in_HSE06_MHz": -58.8, "VASP's_error_percent": {"HSE06": 5, "r²SCAN": 69, "PBEsol": 19}}, "VASP's_error_in_b_in_HSE06_percent": 2}}, "²⁹Si": {"I": "1/2", "γ/2π_MHz/T": -8.465, "natural_abundance_percent": 4.6832, "tests_on_radicals": {"with s-like spin": {"all_electron_a_in_HSE06_MHz": -416, "VASP's_error_percent": {"HSE06": 1, "r²SCAN": -5, "PBEsol": 2}}, "with pure p spin": {"all_electron_a_in_HSE06_MHz": -145, "VASP's_error_percent": {"HSE06": 3, "r²SCAN": -15, "PBEsol": 8}}, "VASP's_error_in_b_in_HSE06_percent": -1}}}, "about_the_shells": "No symmetry was imposed on the runs. The approximate point group has those of the crystal's operations that keep the nearby atoms within 0.07 Å (0.2 Å in a flexible network, if its bonds match), and the main spins and their couplings within 15%, in HSE06 or on a mesh if one was run. Spins and tensors are averaged over it, since the supercell and its k-point often have less symmetry than the defect. Where they split like nuclei by more than that, the group found is too low. A shell is the nuclei of one element that lie about as far from the defect's middle and whose principal values match within about 5% of the largest, by symmetry or by chance. Its values are their mean, and its place, neighbours and axis are those of one of them. Only the defect's own atoms, those with the most spin and the most strongly coupled are given, and none that lies nearly as close to the defect's image in the next cell. The values are for one frozen structure, whose spin can be gathered on fewer atoms than ESR finds. A real centre that hops or tunnels between like distortions shows their average, and one on another of the host's sites may differ.", "approximate_point_group": "C1", "shells": [{"nucleus": "¹¹B", "count": 1, "role": "the defect's own", "place_Å": "0.00 0.00 0.00", "from_the_nearest_atom_with_the_most_spin_Å": 1.7, "neighbours": "1 O at 1.45 Å and 3 N at 1.56 to 1.70 Å", "spin_on_each_atom": {"HSE06": -0.013, "DD-PBE0": -0.013, "r²SCAN": -0.016, "PBEsol": -0.01}, "spin_in_its_sphere_in_HSE06": {"s": -0.003, "p": -0.012}, "isotropic_a_MHz": {"HSE06": -11.5, "DD-PBE0": -11.9, "r²SCAN": -13.1, "PBEsol": -9.26}, "core's_part_of_a_in_HSE06_MHz": 1.67, "axial_b_MHz": {"HSE06": 1.69, "DD-PBE0": 1.8, "r²SCAN": 1.27, "PBEsol": 0.95}, "principal_values_in_HSE06_MHz": [-13.7, -12.6, -8.09], "axis_of_b_in_HSE06": "-0.48 0.75 -0.46", "quadrupole_coupling_eQVzz/h_MHz": {"HSE06": 1.32, "DD-PBE0": 1.38, "r²SCAN": 1.21, "PBEsol": 0.93}, "η_in_HSE06": 0.29}, {"nucleus": "¹⁴N", "count": 1, "role": "the one with the most spin in HSE06", "place_Å": "0.83 -1.28 0.76", "neighbours": "1 B at 1.70 Å and 2 Si at 1.79 to 1.81 Å", "spin_on_each_atom": {"HSE06": 0.796, "DD-PBE0": 0.834, "r²SCAN": 0.705, "PBEsol": 0.52}, "spin_in_its_sphere_in_HSE06": {"s": 0.021, "p": 0.516}, "isotropic_a_MHz": {"HSE06": 29.9, "DD-PBE0": 32.3, "r²SCAN": 47.1, "PBEsol": 14.4}, "core's_part_of_a_in_HSE06_MHz": -37.9, "axial_b_MHz": {"HSE06": 37.9, "DD-PBE0": 39.5, "r²SCAN": 34.3, "PBEsol": 24.5}, "principal_values_in_HSE06_MHz": [106, -8.14, -7.96], "axis_of_b_in_HSE06": "0.88 0.41 -0.24", "quadrupole_coupling_eQVzz/h_MHz": {"HSE06": 3.94, "DD-PBE0": 4.23, "r²SCAN": 3.22, "PBEsol": 1.6}, "η_in_HSE06": 0.04}, {"nucleus": "¹⁷O", "count": 1, "place_Å": "-1.38 -0.35 0.26", "from_the_nearest_atom_with_the_most_spin_Å": 2.45, "neighbours": "1 B at 1.45 Å and 1 Si at 1.62 Å", "spin_on_each_atom": {"HSE06": 0.042, "DD-PBE0": 0.036, "r²SCAN": 0.052, "PBEsol": 0.065}, "spin_in_its_sphere_in_HSE06": {"s": 0.003, "p": 0.037}, "isotropic_a_MHz": {"HSE06": -18.1, "DD-PBE0": -19.7, "r²SCAN": -17.5, "PBEsol": -9.58}, "core's_part_of_a_in_HSE06_MHz": 5.91, "axial_b_MHz": {"HSE06": -7.51, "DD-PBE0": -6.61, "r²SCAN": -9.31, "PBEsol": -10.7}, "principal_values_in_HSE06_MHz": [-33.1, -10.7, -10.5], "axis_of_b_in_HSE06": "-0.45 0.80 -0.40", "quadrupole_coupling_eQVzz/h_MHz": {"HSE06": -6.48, "DD-PBE0": -6.6, "r²SCAN": -6.01, "PBEsol": -5.69}, "η_in_HSE06": 0.3}, {"nucleus": "²⁹Si", "count": 2, "place_Å": "1.30 -2.85 0.01", "from_the_nearest_atom_with_the_most_spin_Å": 1.81, "neighbours": "1 O at 1.61 Å and 3 N at 1.69 to 1.81 Å", "spin_on_each_atom": {"HSE06": -0.001, "DD-PBE0": -0.001, "r²SCAN": -0.004, "PBEsol": 0.001}, "spin_in_its_sphere_in_HSE06": {"s": -0.003, "p": -0.008, "d": 0.004}, "isotropic_a_MHz": {"HSE06": 26.9, "DD-PBE0": 28.5, "r²SCAN": 25.2, "PBEsol": 17.7}, "axial_b_MHz": {"HSE06": 0.28, "DD-PBE0": 0.32, "r²SCAN": 0.32, "PBEsol": 0.2}, "principal_values_in_HSE06_MHz": [27.5, 26.8, 26.5], "axis_of_b_in_HSE06": "0.52 0.77 0.37"}, {"nucleus": "¹⁷O", "count": 1, "place_Å": "2.88 -0.86 2.57", "from_the_nearest_atom_with_the_most_spin_Å": 2.77, "neighbours": "2 Si at 1.62 to 1.64 Å", "spin_on_each_atom": {"HSE06": 0.021, "DD-PBE0": 0.02, "r²SCAN": 0.023, "PBEsol": 0.023}, "spin_in_its_sphere_in_HSE06": {"s": 0.001, "p": 0.019}, "isotropic_a_MHz": {"HSE06": -3.6, "DD-PBE0": -4.19, "r²SCAN": -4.14, "PBEsol": -2.3}, "core's_part_of_a_in_HSE06_MHz": 3.18, "axial_b_MHz": {"HSE06": -4.12, "DD-PBE0": -3.95, "r²SCAN": -4.46, "PBEsol": -3.93}, "principal_values_in_HSE06_MHz": [-11.8, 0.56, 0.48], "axis_of_b_in_HSE06": "0.41 0.12 0.91", "quadrupole_coupling_eQVzz/h_MHz": {"HSE06": -5.56, "DD-PBE0": -5.61, "r²SCAN": -5.26, "PBEsol": -5.17}, "η_in_HSE06": 0.15}, {"nucleus": "¹⁷O", "count": 1, "place_Å": "2.88 -3.03 0.32", "from_the_nearest_atom_with_the_most_spin_Å": 2.73, "neighbours": "2 Si at 1.61 to 1.64 Å", "spin_on_each_atom": {"HSE06": 0.018, "DD-PBE0": 0.016, "r²SCAN": 0.02, "PBEsol": 0.022}, "spin_in_its_sphere_in_HSE06": {"p": 0.016}, "isotropic_a_MHz": {"HSE06": -0.57, "DD-PBE0": -1.02, "r²SCAN": -0.93, "PBEsol": 0.34}, "core's_part_of_a_in_HSE06_MHz": 2.77, "axial_b_MHz": {"HSE06": -3.57, "DD-PBE0": -3.39, "r²SCAN": -4.01, "PBEsol": -3.9}, "principal_values_in_HSE06_MHz": [-7.7, 3.07, 2.93], "axis_of_b_in_HSE06": "-0.30 0.95 0.02", "quadrupole_coupling_eQVzz/h_MHz": {"HSE06": -5.42, "DD-PBE0": -5.48, "r²SCAN": -5.13, "PBEsol": -5.04}, "η_in_HSE06": 0.01}, {"nucleus": "¹⁴N", "count": 1, "place_Å": "0.40 -4.07 0.80", "from_the_nearest_atom_with_the_most_spin_Å": 2.83, "neighbours": "3 Si at 1.71 to 1.75 Å", "spin_on_each_atom": {"HSE06": 0.031, "DD-PBE0": 0.028, "r²SCAN": 0.038, "PBEsol": 0.043}, "spin_in_its_sphere_in_HSE06": {"s": 0.002, "p": 0.023}, "isotropic_a_MHz": {"HSE06": 3.57, "DD-PBE0": 3.67, "r²SCAN": 4.38, "PBEsol": 3.02}, "core's_part_of_a_in_HSE06_MHz": -1.68, "axial_b_MHz": {"HSE06": 1.84, "DD-PBE0": 1.68, "r²SCAN": 2.19, "PBEsol": 2.2}, "principal_values_in_HSE06_MHz": [7.25, 1.78, 1.68], "axis_of_b_in_HSE06": "-0.47 0.87 -0.17", "quadrupole_coupling_eQVzz/h_MHz": {"HSE06": -2.18, "DD-PBE0": -2.22, "r²SCAN": -2.0, "PBEsol": -1.89}, "η_in_HSE06": 0.16}, {"nucleus": "¹⁴N", "count": 1, "place_Å": "0.43 1.30 0.75", "from_the_nearest_atom_with_the_most_spin_Å": 2.6, "neighbours": "1 B at 1.56 Å and 2 Si at 1.72 Å", "spin_on_each_atom": {"HSE06": 0.046, "DD-PBE0": 0.034, "r²SCAN": 0.073, "PBEsol": 0.098}, "spin_in_its_sphere_in_HSE06": {"s": 0.001, "p": 0.033}, "isotropic_a_MHz": {"HSE06": 1.4, "DD-PBE0": 1.43, "r²SCAN": 3.1, "PBEsol": 1.5}, "core's_part_of_a_in_HSE06_MHz": -2.53, "axial_b_MHz": {"HSE06": 2.58, "DD-PBE0": 1.97, "r²SCAN": 3.9, "PBEsol": 4.86}, "principal_values_in_HSE06_MHz": [6.57, -1.34, -1.02], "axis_of_b_in_HSE06": "0.78 -0.58 0.26", "quadrupole_coupling_eQVzz/h_MHz": {"HSE06": -2.06, "DD-PBE0": -2.18, "r²SCAN": -1.73, "PBEsol": -1.5}, "η_in_HSE06": 0.24}], "agreement_between_methods": {"about": "Each is against HSE06. The overlap is 1 − Σ|s − s′|/Σ(|s| + |s′|) over all atoms, and is 1 where their spins are the same. The counts and the mean are over the shells above that have a principal value of 5 MHz or more in HSE06, and the mean is of the changes' sizes, in the principal value whose axis lies nearest to that of HSE06's largest.", "DD-PBE0": {"overlap_of_the_atoms'_spins": 0.96, "shells_with_the_same_sign_of_a": "8 of 8", "same_strongest_shell": true, "mean_change_in_the_largest_principal_value_percent": 5}, "r²SCAN": {"overlap_of_the_atoms'_spins": 0.9, "shells_with_the_same_sign_of_a": "8 of 8", "same_strongest_shell": true, "mean_change_in_the_largest_principal_value_percent": 18}, "PBEsol": {"overlap_of_the_atoms'_spins": 0.73, "shells_with_the_same_sign_of_a": "7 of 8", "same_strongest_shell": true, "mean_change_in_the_largest_principal_value_percent": 24}}, "host_crystal": {"space_group": "Cmc2_1", "primitive_cell_Å": ["0.0000 0.0000 4.8559", "4.4423 2.7505 0.0000", "-4.4423 2.7505 0.0000"], "supercell_matrix": [[-2, 2, 1], [-2, -2, -1], [0, -2, 1]], "nearest_image_Å": 13.5}, "run_times": ["a rough start in PBEsol or PBEsol+U, an HSE06 relaxation, and the couplings in HSE06 and then in the three other methods, in VASP (160 atoms): 5,182 s on 16 vCPUs (AMD EPYC)."]}